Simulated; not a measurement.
{"formula": "Ra2Cu2NpSe5", "space_group": "C2/m", "property": "relaxed structure and formation energy", "method": {"name": "r²SCAN+rVV10", "program": "dft", "known_error": "On compounds of Pa to Cm in our tests, with or without rVV10, it missed over 50 measured formation enthalpies by 0.07 to 0.08 eV per atom and 147 volumes by 2.2% on average."}, "notes": ["DFT took every step of the relaxation. No distortion of lower symmetry was looked for, except any that an order of spins or orbitals brings, so the crystal may be unstable against one.", "The values with spin–orbit coupling rest on a further run, with no atom moved and the spins started along c. All the others leave it out. With Pa to Cm we haven't tested the coupling's effect on the formation energy against measurement, and it can differ much between functionals and between programs.", "The hull is built from a list of measured and predicted phases of these elements, in the same method. Most of those were relaxed by a learned potential and then loosely by DFT, which in a few left the potential's cell as it was.", "In our tests the cohesive energies of 22 transition metals missed by 0.4 eV per atom on average, and a compound carries its elements' errors in proportion.", "In our tests the cohesive energies of Th to Cm missed by up to 1 eV per atom.", "A label such as Se1 counts that element's sites, in the structure's order.", "The formation energy is relative to bcc Ra, fcc Cu, α-Np and trigonal Se.", "Our list of phases has no other structure of this formula, so none was compared.", "Nearly all the compounds of Ra from which the hull is built are copies of like elements' compounds, so a missing competing phase is likelier than usual.", "A partly filled 5f shell has several states in r²SCAN, and a calculation can end in one that is up to 0.1 eV per atom above the lowest, with another gap and another ranking of the magnetic orders.", "The moments on neptunium are the spins alone, without the orbital moment, which opposes the spin and is usually as large or larger. The real moments on neptunium, and their order, may be quite different, or they may vanish.", "Radium and neptunium have no stable isotopes, so this crystal is radioactive.", "r²SCAN+rVV10 can choose the wrong magnetic order, or give one to a crystal that really has none."], "caution": "Some of these results are doubtful; see the notes after them.", "structure": {"cell": {"a": 14.372, "b": 4.259, "c": 9.731, "beta": 115.62}, "sites": [["Ra", "4i", 0.1775, 0, 0.7003], ["Cu", "4i", 0.4506, 0, 0.7097], ["Np", "2a", 0, 0, 0], ["Se", "2d", 0, 0.5, 0.5], ["Se", "4i", 0.1415, 0, 0.3083], ["Se", "4i", 0.3868, 0, 0.0608]], "relaxed_in": "r²SCAN+rVV10", "before_relaxation": {"source": "a guess, made by putting other elements into another crystal's structure, with its cell estimated from like compounds, by learned potentials and a fit to DFT's volumes", "space_group": "C2/m", "cell": {"a": 14.585, "b": 4.315, "c": 9.883, "beta": 115.39}, "sites": [["Ra", "4i", 0.1761, 0, 0.7011], ["Cu", "4i", 0.4474, 0, 0.7076], ["Np", "2a", 0, 0, 0], ["Se", "2d", 0, 0.5, 0.5], ["Se", "4i", 0.1465, 0, 0.3097], ["Se", "4i", 0.385, 0, 0.0636]]}}, "values": {"formation_energy_eV_per_atom": -1.534, "energy_above_hull_meV_per_atom": 0, "cohesive_energy_eV_per_atom": 4.54, "band_gap_eV": 0.45, "gap_is_direct": false, "least_direct_gap_eV": 0.74, "density_g_per_cm3": 7.49, "volume_Å3_per_atom": 26.85, "magnetic_order": "antiferromagnetic", "kind_of_order_is_decided_in_this_method": true, "net_moment_μB_per_formula_unit": 0.0, "formation_energy_with_spin_orbit_eV_per_atom": -1.526, "band_gap_with_spin_orbit_eV": 0.41, "dimensions_of_bonding": 3, "is_polar": false, "nearest_neighbours_Å": {"Cu–Se": 2.43, "Np–Se": 2.8, "Ra–Se": 3.25}, "neighbours": {"Ra": "8 Se at 3.25 to 3.62 Å", "Cu": "4 Se (1 at 2.43, 1 at 2.44 and 2 at 2.47 Å) [CuSe₄ tetrahedron, angles 105 to 119°]", "Np": "6 Se (2 at 2.80 and 4 at 2.89 Å) [NpSe₆ octahedron, angles 85 to 95°]", "Se1": "2 Cu at 2.43 Å (180° apart) and 4 Ra at 3.25 Å", "Se2": "2 Cu at 2.47 Å (119° apart), 1 Np at 2.80 Å and 3 Ra (2 at 3.39 and 1 at 3.62 Å)", "Se3": "1 Cu at 2.44 Å, 2 Np at 2.89 Å and 3 Ra (1 at 3.50 and 2 at 3.56 Å)"}, "shortest_distances_of_other_pairs_Å": {"Cu–Np": 3.36, "Ra–Cu": 3.89}, "lowest_mixture_of_other_formulas": [{"formula": "Ra2Cu4NpSe6", "space_group": "P2_1/c", "share_of_atoms": 0.65, "formation_energy_eV_per_atom": -1.222, "structure_is_by_analogy": true}, {"formula": "Ra4NpSe6", "space_group": "R-3c", "share_of_atoms": 0.183, "formation_energy_eV_per_atom": -2.126, "structure_is_by_analogy": true}, {"formula": "RaNpSe3", "space_group": "Pnma", "share_of_atoms": 0.167, "formation_energy_eV_per_atom": -1.927, "structure_is_by_analogy": true}], "energy_above_that_mixture_meV_per_atom": -29}, "notes_on_the_results": {"notes": ["Through its 8 Se, Ra shares faces with 2 Ra, edges with 5 Ra, 5 Cu and 3 Np, and corners with 2 Ra, 3 Cu and 3 Np. Through its 4 Se, Cu shares edges with 5 Ra and 2 Np, and corners with 3 Ra and 3 Cu (Cu–Se–Cu 119 to 180°). Through its 6 Se, Np shares edges with 6 Ra, 4 Cu and 2 Np, and corners with 6 Ra.", "The relaxed crystal is itself among the listed phases, one built by analogy with a form of Ba₂Cu₂USe₅.", "Its gap is called direct or indirect in the zone of the magnetic cell, which is twice as large as the crystal's primitive cell and folds its bands. r²SCAN puts the filled 5f levels of neptunium too high and the empty ones too low, so the real gap may be much wider than r²SCAN's.", "Spin–orbit coupling changes the gap by at most a third, and on average narrows the direct gaps by under a third of the least one, so the bands are taken not to be inverted by it. Its band edges weren't searched for again with spin–orbit coupling, so its gap with that may be too wide."]}, "run_times": {"relaxation_and_ground_state": ["r²SCAN+rVV10 single point, 3 runs (10 atoms, spin-polarised): from 3.4 min (48 k-points, light settings) to 11 min (60 k-points, light settings) on 4 vCPUs, summing to 21 min.", "r²SCAN+rVV10 single point, 8 runs (spin-polarised): from 75 s (20 atoms, 36 k-points, light settings) to 7.5 min (10 atoms, 192 k-points) on 16 vCPUs, summing to 29 min.", "r²SCAN+rVV10 single point (20 atoms, 96 k-points, spin-polarised): 11 min on 32 vCPUs (Intel Xeon).", "r²SCAN+rVV10 relaxation (10 atoms, 81 k-points, spin-polarised, 7 steps): 5.2 min on 16 vCPUs (Intel Xeon).", "r²SCAN+rVV10 single point with band energies, 2 runs (20 atoms, 96 k-points, spin-polarised): 8.2 min (bands at 98 k-points) and 10 min (bands at 43 k-points) on 32 vCPUs.", "r²SCAN+rVV10 single point with band energies (20 atoms, 36 k-points, bands at 12 k-points, spin-polarised): 14 min on 16 vCPUs (Intel Xeon).", "r²SCAN+rVV10+SOC single point with band energies (20 atoms, 36 k-points, bands at 12 k-points): 11 min on 16 vCPUs (AMD EPYC).", "Together these used 33 vCPU-hours."]}}